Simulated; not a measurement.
{"formula": "Cu2FeF6", "space_group": "P2_1/c", "property": "phonon spectrum", "method": {"name": "harmonic phonons by finite displacements in r²SCAN+U", "program": "The DFT code for the forces and phonopy 4.13 for the interpolation, with our own scripts for the force constants and sums", "known_error": "In our tests of r²SCAN on magnetic insulators, mostly with a U, the highest optical frequency at Γ, without any longitudinal shift, was typically 1% from the measured one and at worst 35% (17 crystals), and the entropy, which lacks the spins' part, up to 22% too low (4)."}, "notes": ["The force constants are from frozen waves at 8 distinct wavevectors, on a superlattice that is at least 9 Å across.", "In its magnetic state the force constants repeat in a cell 2 times the primitive one, in which modes are counted.", "The LO–TO splitting is from Born charges and ε∞ found by perturbation theory with PBEsol+U, on the crystal as relaxed in PBEsol+U, with a U of 7 eV on Cu and 3.5 eV on Fe, so the longitudinal modes and the highest frequency are less sure than the rest.", "The modes are counted in a larger cell than the crystal's primitive one, and each wave holds several of the crystal's own. So Γ, the zone's boundary and a wave that doubles the cell are here the larger cell's, and no frequency counts as the crystal's value at one of those.", "The sums over the modes are given whether or not the crystal survives to each temperature, and leave out anharmonicity, thermal expansion and the spins' part.", "An instability between the calculated wavevectors could be missed, as could a weak one to a uniform strain.", "The Debye temperature is that of a Debye spectrum with the same mean frequency, and can lie far from the usual one, which rests on the sound waves.", "Wavevectors q are in the reciprocal axes of the conventional cell.", "The remaining notes are on the crystal's structure and ground state.", "r²SCAN+U can choose the wrong magnetic order, or give one to a crystal that really has none.", "With a U, an order of the d orbitals can distort a crystal far more than it really does."], "caution": "Some of these results are doubtful; see the notes after them.", "values": {"has_imaginary_modes": false, "highest_frequency_cm-1": 523, "dispersion_in_the_larger_cell_cm-1": {"(ζ, 0, 0)": {"ζ = 0": [0, 0, 0, 64, 69, 71, 87, 87, 92, 94, 96, 97, 99, 106, 108, 114, 119, "…", 476, 477, 477, 491, 493], "ζ = 1/8*": [21, 25, 43, 60, 65, 68, 73, 85, 91, 91, 99, 101, 104, 109, 111, "…", 474, 477, 482, 482, 492], "ζ = 1/4": [41, 41, 49, 49, 66, 66, 79, 79, 85, 85, 99, 99, 103, 103, 119, 119, 120, 120, 121, 121, 123, 123, 124, 124, 146, 146, 149, 149, 161, 161, "…", 463, 463, 465, 465, 468, 468, 477, 477, 488, 488]}, "(0, ζ, 0)": {"ζ = 0": [0, 0, 0, 64, 69, 71, 87, 87, 94, 94, 96, 97, 99, 106, 108, 114, 119, "…", 472, 477, 479, 493, 523], "ζ = 1/4*": [39, 42, 52, 70, 73, 80, 85, 89, 90, 91, 97, 98, 100, 104, 107, "…", 471, 481, 485, 488, 509], "ζ = 1/2": [71, 71, 79, 79, 80, 80, 83, 83, 96, 96, 103, 103, 103, 103, 109, 109, 112, 112, 114, 114, 125, 125, 131, 131, 141, 141, 142, 142, 147, 147, "…", 461, 461, 465, 465, 468, 468, 483, 483, 490, 490]}, "(0, 0, ζ)": {"ζ = 0": [0, 0, 0, 64, 69, 71, 87, 87, 92, 94, 96, 97, 99, 106, 108, 114, 119, "…", 472, 477, 477, 493, 518], "ζ = 1/4*": [13, 24, 50, 60, 63, 65, 78, 79, 80, 99, 101, 105, 105, 107, 111, "…", 472, 475, 481, 490, 501], "ζ = 1/2": [44, 44, 51, 51, 59, 59, 64, 64, 101, 101, 106, 106, 111, 111, 112, 112, 114, 114, 121, 121, 129, 129, 136, 136, 138, 138, 144, 144, 148, 148, "…", 462, 462, 465, 465, 467, 467, 482, 482, 485, 485]}}, "density_of_states": {"bin_width_cm-1": 40, "percent_of_modes": [1, 5, 11, 12, 11, 9, 10, 9, 7, 9, 1, 11, 3, 0]}, "mean_frequency_cm-1": 255, "mean_frequency_by_element_cm-1": {"Cu": 198, "Fe": 221, "F": 279}, "debye_temperature_of_the_mean_frequency_K": 488, "widest_gap_cm-1": 18, "branch_groups": [{"branches": 92, "range_cm-1": [0, 412], "kinetic_energy_percent": {"F": 64, "Cu": 23, "Fe": 13}}, {"branches": 16, "range_cm-1": [430, 523], "kinetic_energy_percent": {"F": 80, "Cu": 17}}], "zero_point_energy_meV_per_atom": 47.3, "vibrational_free_energy_meV_per_atom": {"50 K": 47, "100 K": 45, "200 K": 32, "298 K": 10, "600 K": -97, "1000 K": -297}, "vibrational_entropy_J_per_K_mol_atoms": {"50 K": 2.0, "100 K": 7.0, "200 K": 17.3, "298 K": 25.4, "600 K": 41.5, "1000 K": 53.9}, "isochoric_heat_capacity_J_per_K_mol_atoms": {"50 K": 4.2, "100 K": 10.8, "200 K": 18.6, "298 K": 21.6, "600 K": 24.0, "1000 K": 24.6}, "isochoric_specific_heat_at_298_K_J_per_g_K": 0.654, "mean_on_site_force_constant_N_per_m": {"Cu": 207, "Fe": 204, "F": 103}, "rms_displacement_along_one_axis_at_298_K_Å": null, "rms_displacement_along_one_axis_at_0_K_Å": null, "rms_displacement_by_axis_at_298_K_Å": null}, "structure": {"cell": {"a": 5.726, "b": 4.566, "c": 10.133, "beta": 123.42}, "sites": [["Cu", "4e", 0.3225, 0.0026, 0.8209], ["Fe", "2a", 0, 0, 0], ["F", "4e", 0.0245, 0.7425, 0.1657], ["F", "4e", 0.318, 0.2483, 0.1711], ["F", "4e", 0.3373, 0.6898, 0.4992]], "relaxed_in": "r²SCAN+U (U = 2.5 eV on Fe)", "starting_structure": "a calculated one from the Alexandria database"}, "ground_state": {"method": "r²SCAN+U", "program": "dft", "energy_above_hull_meV_per_atom": 60, "magnetic_order": "antiferromagnetic", "kind_of_order_is_decided_in_this_method": false}, "notes_on_the_results": {"notes": ["No mode is imaginary at the wavevectors that were calculated. Between them the interpolation dips to 8i cm⁻¹ in a few modes, which is probably its own error.", "At Γ the optical modes are at 64, 69, 71, 87, 87, 92, 94, 96, 97, 99, 106, 108, 114, 119, 119, 124, 129, 130, 132, 133, 134, 141, 142, 145, 146, 148, 151, 155, 161, 169, 171, 174, 180, 182, 183, 183, 183, 194, 197, 198, 203, 207, 210, 222, 223, 223, 224, 225, 226, 237, 239, 240, 241, 255, 255, 268, 268, 269, 272, 283, 285, 285, 288, 288, 293, 293, 294, 304, 305, 306, 312, 318, 320, 323, 332, 338, 339, 354, 354, 358, 359, 361, 367, 380, 383, 389, 391, 396, 399, 430, 435, 443, 450, 456, 458, 458, 462, 464, 466, 470, 472, 477, 477, 479 and 493 cm⁻¹. That is without the field of a longitudinal wave, with which the highest is 523 cm⁻¹.", "On the zone's boundary, where a wave doubles the cell, the lowest mode at each point is 39 cm⁻¹ at q = (1/4, 0, −1/2), 41 cm⁻¹ at q = (1/4, 0, 0), 44 cm⁻¹ at q = (0, 0, 1/2), 61 cm⁻¹ at q = (0, 1/2, 1/2), 70 cm⁻¹ at q = (1/4, 1/2, −1/2), 71 cm⁻¹ at q = (0, 1/2, 0) and 72 cm⁻¹ at q = (1/4, 1/2, 0). The softest has 40% of its kinetic energy on Cu, 38% on F and 22% on Fe, and moves the atoms mostly along b.", "The displacements are unsettled and may be far off, and the sums at 50 to 200 K are less sure than the rest, since they rest on the longest waves, which the interpolation makes too soft.", "The forces are those of its calculated antiferromagnetic order at 0 K.", "Its d or f orbitals are ordered, and how its modes split depends on which of their states the search found.", "The dispersion's lines are in the reciprocal axes of the conventional cell, and run from Γ up to the wave that doubles the cell in which modes are counted, so each point also has the modes that are folded onto it. A point with * is interpolated, which is least sure for the lowest branches, and can make a real mode imaginary. At ζ = 0 the longitudinal modes have their shift for that direction. On a superlattice under 10 Å across, a low mode with * can be off by half or more, as one was in our test of HfVGe. Here the interpolation may well make the lowest modes too soft. Only the lowest and the highest modes are listed, and … stands for the rest.", "The remaining notes are on the crystal's structure and ground state.", "The crystal's relaxation began in space group Pnnm with 18 atoms in the primitive cell, and didn't keep that symmetry.", "The magnetic order is undecided, since the lowest states are too close to rank with confidence.", "The gap depends on the order: in r²SCAN+U and on the same k-points, another state, with a net moment of 6.0 μB per formula unit, has a gap that is 0.07 eV narrower.", "The crystal has moments on Cu, which has no U, and in our tests on such compounds the gap in r²SCAN+U was typically a third of HSE06's."]}, "run_times": {"this_property": ["r²SCAN+U single point, 82 runs (72 atoms, 64 k-points, spin-polarised): 4.0 to 21 min each on 16 vCPUs, summing to 13 h.", "r²SCAN+U single point, 162 runs (144 atoms, 32 k-points, spin-polarised): 7.3 to 39 min each on 32 vCPUs, summing to 42 h.", "PBEsol+U single point, 4 runs (72 atoms, spin-polarised): from 12 s (15 k-points) to 1.7 min (64 k-points) on 16 vCPUs, summing to 3.8 min.", "PBEsol+U search for the lowest filling of the orbitals (72 atoms, 6 k-points, spin-polarised, light settings): 9.5 min on 16 vCPUs (Intel Xeon).", "PBEsol+U relaxation (72 atoms, 24 k-points, spin-polarised, 7 steps): 58 s on 16 vCPUs (AMD EPYC).", "PBEsol+U single point with band energies, 2 runs (72 atoms, 48 k-points, spin-polarised): 48 s (bands at 22 k-points) and 3.0 min (bands at 69 k-points) on 16 vCPUs (AMD EPYC).", "PBEsol+U DFPT permittivity and Born charges with their ground state (72 atoms, 48 k-points, spin-polarised): 3.6 h on 32 vCPUs (AMD EPYC).", "phonopy, phonon spectrum and thermal properties from given force constants (36 atoms): 35 s on 4 vCPUs (Intel Xeon).", "phonopy, phonon density of states from given force constants (36 atoms): 7 s on 4 vCPUs (Intel Xeon).", "phonopy, phonon dispersion from given force constants (36 atoms): 2 s on 4 vCPUs (Intel Xeon).", "Together these used 1656 vCPU-hours."]}}